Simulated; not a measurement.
{"material": "amorphous Ge₉As₈Se₈₃", "family": "chalcogenide glasses", "design": {"Ge": 9, "As": 8, "Sb": 0, "Si": 0, "Ga": 0, "chalcogens": {"Se": 100}}, "nominal_atomic_percent": {"Ge": 9, "As": 8, "Se": 83.0}, "method": "A learned potential (a NEP fitted to r²SCAN-D3) cooled 16 melts of about 400 atoms from 1400 K at 0.5 K/ps in LAMMPS. The melts were cooled under 0.1 GPa, which was then released. The densities and neighbours are the potential's, at 300 K, over the 16 that stayed amorphous. The mean coordination counts an atom's neighbours, which lie within 1.18 times the sum of the covalent radii. The neighbours are counted in the same way. The rest are means over small cells, which the potential quenched faster. r²SCAN-D3 in the DFT code relaxed the atoms without spin, in a cell whose volume the potential had set, and HSE06 was run on the result. A gap lies between a cell's highest filled and lowest empty levels at Γ. The gap without tail states leaves about four orbitals per hundred atoms out of each band. The formation energy is from the elements' crystals, with no correction. The quench is many orders of magnitude faster than any real melt's, and the glass has no hydrogen or pores, so a deposited film may be denser or lighter. This composition may crystallise or unmix when it is really melted. In tests r²SCAN-D3 lowered the potential's resting cells by 20 to 75 meV/atom, so the potential's structures are approximate.", "check_against_measurements": {"summary": "This method's density was compared with 44 bulk chalcogenide glasses. It was 5% low on average and 12% low at worst, and a change between any two was off by 4.4% (root mean square). Between like glasses of one series it did no better than keeping the volume of an atom constant. The error follows the composition, for a reason that is unchecked. Ge–As–Se glasses with at most 25% Ge and at least 60% Se were 6 to 10% too light and GeS₂ 12%, while selenides with 33 to 40% Ge were within 2%, glasses with Ga within about 3%, and tellurides 0 to 5% too light. The number density is the same quantity over the known mean mass, so it has the same errors. No deposited film was compared, and nor was any gap, formation energy or coordination number.", "properties": {"density": {"bar": "met", "least_change_taken_as_resolved": "13%"}, "number density": {"bar": "met", "least_change_taken_as_resolved": "13%"}}}, "density_g_per_cm3": {"mean": 4.082, "standard_error": 0.007}, "atoms_per_nm3": {"mean": 31.483, "standard_error": 0.056}, "mean_coordination": {"mean": 2.262, "standard_error": 0.001}, "formation_energy_ev_per_atom": {"mean": -0.014, "standard_error": 0.004}, "r2scan_gap_ev": {"mean": 1.082, "standard_error": 0.165}, "r2scan_gap_without_tail_states_ev": {"mean": 1.68, "standard_error": 0.036}, "hse06_gap_ev": {"mean": 1.599, "standard_error": 0.208}, "hse06_gap_without_tail_states_ev": {"mean": 2.282, "standard_error": 0.039}, "each_glass_density_g_per_cm3": [4.112, 4.102, 4.099, 4.103, 4.075, 4.034, 4.1, 4.092, 4.033, 4.098, 4.108, 4.07, 4.035, 4.118, 4.071, 4.058], "neighbours": {"As": {"As": {"number": 0.008, "distance_angstrom": 2.484}, "Se": {"number": 3.006, "distance_angstrom": 2.438}}, "Ge": {"Se": {"number": 4.0, "distance_angstrom": 2.388}}, "Se": {"As": {"number": 0.29, "distance_angstrom": 2.438}, "Ge": {"number": 0.434, "distance_angstrom": 2.388}, "Se": {"number": 1.277, "distance_angstrom": 2.366}}}, "small_cells": {"asked": 6, "relaxed": 6, "with_hse06": 6, "whose_relaxation_ended_early": 0, "with_crystalline_order": 0}, "run_times": ["a learned potential's quench at 0.5 K/ps in LAMMPS, 4 melts to a run, 4 runs (400 atoms): 6,169 to 7,410 s each on 4 vCPUs (AMD EPYC).", "a learned potential's quench of 6 small cells in LAMMPS (78 atoms): 253 s on 4 vCPUs (AMD EPYC).", "r²SCAN-D3 relaxation, 6 runs (77 to 78 atoms): 410 to 934 s each on 16 vCPUs (AMD EPYC, Intel Xeon).", "r²SCAN-D3 single point, 6 runs (77 to 78 atoms): 10 to 27 s each on 16 vCPUs (AMD EPYC, Intel Xeon).", "HSE06 single point, 6 runs (77 to 78 atoms): 26 to 57 s each on 16 vCPUs (AMD EPYC, Intel Xeon)."]}